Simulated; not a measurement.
{"formula": "Mg6Pt2Sn", "space_group": "Immm", "property": "optical response and colour of a metal", "method": {"name": "r²SCAN", "program": "dft", "known_error": "In our tests on 21 metals, its reflectance near 633 nm missed the measured one by 4 percentage points in the median, but by 19 to 28 in copper, TiN and AuAl₂, and in an earlier test by 38 in VN."}, "notes": ["The spectrum is that of independent particles, without local fields or spin–orbit coupling. The free electrons' damping isn't calculated, but taken as 0.1 eV. The transitions between bands are smeared by 0.1 eV, and their lifetimes, which would smooth peaks and dips, are left out.", "A reflectance is a flat surface's at normal incidence, and the colour is that of its mirror reflection in daylight. They and ε are means over polarisations. The film is free-standing and has that mean ε, and the sunlight is AM1.5G. The sphere is far smaller than the wavelength, and a value for a range is a mean over photon energy.", "The lowest plasmon is taken as the first energy at which ε₁ rises through zero with an ε₂ under 2, or under 5 if that zero is sharp. The strongest peak of energy loss can lie far higher. Over 8 eV ε₁ often grazes zero, so the plasmon can be many eV wide, and another zero could have counted. Its energy hasn't been tested against measurement."], "values": {"unscreened_plasma_energy_of_free_electrons_eV": 3.65, "least_unscreened_plasma_energy_over_polarisations_eV": 3.46, "polarisation_of_plasmon_and_onset": "none, as they are those of the mean ε", "lowest_plasmon_eV": 11.4, "interband_onset_eV": null, "reflectance_percent": {"450 nm": 66, "550 nm": 74, "633 nm": 76, "650 nm": 75}, "permittivity_at_633_nm": {"ε1": -19, "ε2": 17}, "interband_ε2": {"0.5 eV": 133, "0.75 eV": 87, "1 eV": 57, "1.25 eV": 39, "1.5 eV": 28, "2 eV": 16, "3 eV": 7.6, "5 eV": 3.7}, "plasmonic_quality_−ε1/ε2_at_633_nm": 1.1, "colour_CIELAB": {"L*": 89, "a*": -1, "b*": 6, "C*": 7}, "sunlight_absorbed_by_an_opaque_piece_percent": 25, "daylight_through_a_10_nm_film_percent": 27, "width_of_hyperbolic_range_eV": 0.0, "absorption_of_a_small_sphere_in_water_um2_per_um3": {"400 to 700 nm": 18, "700 to 1350 nm": 3.0}, "mean_interband_ε2_from_800_to_2500_nm": 63}, "structure": {"cell": {"a": 8.63, "b": 8.504, "c": 10.08}, "sites": [["Mg", "8l", 0, 0.2899, 0.2484], ["Mg", "8m", 0.1849, 0, 0.1557], ["Mg", "8n", 0.3006, 0.3139, 0], ["Pt", "4g", 0, 0.1844, 0], ["Pt", "4i", 0, 0, 0.3614], ["Sn", "2b", 0, 0.5, 0.5], ["Sn", "2d", 0.5, 0, 0.5]], "relaxed_in": "r²SCAN", "starting_structure": "a calculated one from the Alexandria database"}, "ground_state": {"method": "r²SCAN", "program": "dft", "energy_above_hull_meV_per_atom": 75, "magnetic_order": "none"}, "notes_on_the_results": {"notes": ["The free electrons' plasma energy is 3.65 eV (3.5 along a, 3.8 along b and 3.7 along c). With the transitions between bands, the lowest plasmon lies at 11.40 eV, where the mean ε₁ rises through zero and ε₂, with the free electrons' part, is 1.1.", "The mean ε₂ of the transitions between bands is already over 1 at 0.3 eV, the lowest energy that is looked at, so no onset is given. A clear window, in which it stays under 1 just above the plasmon, is looked for only where the plasmon lies under 5 eV.", "At 633 nm, depending on the polarisation, it reflects 73% along a, 77% along b and 77% along c, a contrast of 4 points.", "The absorption of a small sphere of it in water has no strong, clear peak between 0.5 and 5 eV, but rises to 145 μm² per μm³ by 5 eV. The sphere's plasmon needs ε₁ near −3.5 and a small ε₂."]}, "run_times": {"this_property": ["r²SCAN single point with independent-particle optics (18 atoms, 192 k-points, 48-point k-mesh for the optics, 237 bands, k·p interpolation between the k-points): 31 s on 16 vCPUs (AMD EPYC)."]}}